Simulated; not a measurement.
{"material": "amorphous SiO₂/largely crystalline HfO₂ with an oxide layer of 75% Ge and 25% Ti", "family": "dipole layers between amorphous silica and largely crystalline hafnia", "design": {"dopant": "Ge", "codopant": "Ti", "share": 25}, "added_cations_1e14_per_cm2": {"Ge": 5.44, "Ti": 1.81}, "method": "Learned potentials made this structure. NEP89 quenched the two films, and PET-MAD relaxed them, and then, with every mass set to 25 u, melted the middle of the stack at 5000 K, held it at 3200 K for 4.5 ps, cooled it to 1400 K in 9 ps and then to 100 K, and relaxed it. r²SCAN at 500 eV (PAW, Γ point, dipole correction) then relaxed it for up to 12 steps, towards 0.12 eV/Å. Atoms tagged 0 stayed where the potentials put them, and those tagged 2 moved as one body. The undoped stacks' and crystalline oxides' values were calculated beforehand in the DFT code, with the same PAW files. A threshold shift is the vacuum step of a blank, which is the same stack with a layer of HfO₂, less this stack's.", "check_against_measurements": "This method missed its check: for six elements, differences between mean shifts were 0.32 V off, where 0.25 was allowed and predicting no change gives 0.44. That supports a large change's direction, and not its size. The other quantities are unchecked. No measured shift was compared for Ge. Measured with Ti alone, in other stacks: about +0.25 V for 1 nm of its oxide (Maeng et al., Applied Physics Letters 96, 082905, 2010).", "limits": "There is no silicon channel, gate metal or fixed charge, and the layer was put at the interface by hand. The potentials have no explicit long-range electrostatics. PET-MAD's energies favour large dipoles more than r²SCAN's do, so it probably exaggerates differences between layers. The slab's free faces can set its gap. The melt's height is fixed by an assumed volume for each oxide, which the added thickness mostly repeats.", "note": "This is one small glass. Its step scatters from glass to glass by 0.6 to 1.2 V, depending on the layer, so only the mean of many is a prediction. A state's shares are as the DFT code divides it among the atoms, and another division would give other shares.", "zero_of_the_shifts": "The blank only adds HfO₂ to HfO₂, which should shift nothing, yet its vacuum step lies 0.26 ± 0.05 V from that of the stack with no layer, for an unknown cause. So the zero of these shifts is unsure by about that much, and those from the blank were mostly more negative than the measured ones. This layer's mean shift is negative from the blank and positive from the stack with no layer, so the calculation doesn't show which way it moves a threshold.", "threshold_shift_of_all_cells_V": {"mean": -0.03, "standard_error": 0.064, "cells": 124, "mean_from_the_stack_with_no_layer": 0.237}, "r2SCAN": {"vacuum_step_hafnia_less_silica_eV": -2.238, "slab_gap_eV": 3.351, "highest_filled_state_shares": {"O": 0.96, "Si": 0.03, "Hf": 0.0, "Ge": 0.01, "Ti": 0.01}, "lowest_empty_state_shares": {"O": 0.21, "Si": 0.0, "Hf": 0.07, "Ge": 0.0, "Ti": 0.72}, "threshold_shift_V": 1.504, "largest_force_left_eV_per_angstrom": 0.231, "dopants": {"Ge": {"effective_coordination_number": 3.96, "oxygen_bond_angstrom": 1.744, "share_of_its_oxygens_on_Si": 0.59, "share_of_its_oxygens_on_Hf": 0.32}, "Ti": {"effective_coordination_number": 3.97, "oxygen_bond_angstrom": 1.853, "share_of_its_oxygens_on_Si": 0.1, "share_of_its_oxygens_on_Hf": 0.8}}, "Si_O_Si_bridges": 40, "oxygens_on_one_Si": 16, "O_O_bonds": 0}, "structure_from_the_learned_potentials": {"cell_angstrom": [10.5, 10.5, 29.0], "elements": "O O Si O O O O O O O Si O O O Si Si O O Si Si O O Si Si O O Si O Si Si O Si Si Si Si Si O Si Si O Si O Si O O O O O Si O O O O O O Si O O O O O O O Si O O Si O O O O O O Hf Hf Hf O O O Hf O O O O O Hf O O O Hf Hf Hf O O O Hf O O O O O Hf O O O O O O O Hf O O O O Hf O Hf O O Hf Hf O O O Hf O O O O O Hf O Hf Hf Hf Hf O Hf O O O Hf O Hf O Ge O O O O O Ti Ge O O Ge O Ge O Ge O Ge O O O Ti O O", "tags": "101000101101001011110110100000111000111111111010111100001000001000010111221122212111221111121222212112122121221211111212211122222221111211122221111111111111111111111111", "positions_angstrom": [[8.688, 8.994, 10.025], [10.096, 2.97, 6.09], [1.517, 9.479, 11.3], [10.276, 7.886, 8.213], [8.275, 9.634, 7.57], [0.673, 5.413, 7.332], [8.415, 4.64, 10.448], [6.567, 9.819, 5.425], [0.366, 5.864, 9.65], [9.437, 9.51, 12.706], [7.968, 6.648, 6.439], [7.079, 4.174, 19.698], [10.433, 0.871, 7.635], [6.603, 4.826, 8.431], [6.53, 6.885, 11.919], [10.237, 1.318, 6.08], [8.315, 3.979, 14.261], [5.149, 0.13, 13.617], [6.117, 0.726, 12.436], [2.893, 5.125, 11.953], [8.426, 7.992, 5.583], [3.007, 1.988, 11.166], [8.247, 5.501, 13.689], [3.906, 7.888, 7.989], [2.809, 4.262, 10.539], [9.047, 0.356, 5.456], [1.273, 0.52, 8.466], [5.052, 3.951, 6.61], [8.095, 9.594, 5.957], [8.754, 8.41, 8.522], [5.816, 3.689, 10.697], [4.047, 7.984, 11.107], [1.867, 2.882, 10.384], [2.573, 0.771, 5.926], [4.541, 2.48, 7.06], [5.128, 10.182, 6.09], [3.06, 9.146, 11.594], [10.373, 0.134, 13.4], [8.33, 9.146, 11.606], [7.893, 7.689, 12.052], [6.824, 4.773, 10.016], [5.366, 8.004, 12.045], [4.002, 4.036, 14.832], [1.664, 2.025, 9.02], [4.736, 2.598, 14.74], [2.347, 10.496, 7.361], [9.485, 5.898, 12.773], [4.578, 6.407, 7.84], [9.96, 4.47, 9.884], [0.368, 3.42, 10.77], [6.325, 6.244, 10.467], [5.374, 1.057, 11.049], [7.896, 7.128, 8.008], [5.435, 1.147, 6.772], [3.135, 2.264, 6.264], [9.962, 4.317, 7.052], [7.153, 10.16, 11.856], [4.354, 2.448, 8.667], [2.32, 7.533, 7.75], [6.473, 6.124, 6.082], [8.878, 5.3, 6.329], [1.109, 0.936, 5.245], [4.199, 8.308, 9.519], [0.96, 6.769, 8.226], [9.624, 3.639, 8.499], [4.681, 8.892, 6.975], [5.628, 5.337, 7.233], [1.41, 5.402, 12.453], [3.78, 10.468, 5.166], [0.708, 8.046, 11.439], [5.091, 5.127, 15.318], [1.223, 10.032, 9.768], [5.748, 5.764, 21.823], [7.003, 2.262, 23.405], [3.224, 3.986, 18.457], [5.853, 2.393, 19.721], [8.471, 5.766, 22.01], [5.748, 2.262, 21.822], [5.711, 0.513, 23.779], [3.142, 7.268, 18.191], [5.709, 7.519, 23.779], [8.265, 1.445, 15.586], [0.403, 5.065, 15.694], [4.015, 9.183, 18.318], [0.456, 4.014, 23.771], [9.587, 7.514, 22.298], [10.061, 2.896, 17.933], [9.783, 7.781, 20.009], [3.219, 0.507, 15.966], [3.224, 0.596, 17.939], [7.585, 0.584, 17.201], [7.005, 9.261, 23.405], [7.587, 3.909, 17.031], [3.223, 2.265, 22.019], [5.751, 9.259, 21.821], [9.585, 4.014, 22.297], [0.457, 0.514, 23.772], [7.073, 7.51, 20.062], [8.473, 9.263, 22.011], [1.959, 2.345, 17.933], [9.139, 9.682, 17.425], [4.335, 7.517, 22.309], [10.355, 7.674, 16.714], [8.152, 7.512, 23.828], [2.897, 4.014, 23.831], [4.487, 7.407, 20.146], [5.709, 4.016, 23.78], [6.85, 6.579, 17.794], [8.15, 4.014, 23.823], [1.748, 9.263, 23.404], [9.814, 3.934, 20.212], [0.455, 7.514, 23.772], [1.827, 5.538, 18.128], [2.069, 0.555, 19.788], [5.903, 5.845, 19.679], [2.918, 3.967, 16.082], [0.651, 2.269, 19.636], [0.499, 5.758, 21.815], [7.004, 9.394, 18.387], [1.749, 5.762, 23.403], [7.004, 5.764, 23.404], [4.45, 5.674, 18.182], [4.969, 0.518, 20.133], [5.799, 0.432, 16.416], [9.586, 0.515, 22.299], [3.22, 9.267, 22.019], [2.896, 0.515, 23.834], [3.221, 5.766, 22.017], [0.496, 2.262, 21.817], [8.152, 0.513, 23.826], [4.337, 0.515, 22.31], [9.97, 0.511, 20.123], [8.384, 7.774, 18.52], [0.791, 9.498, 19.758], [5.579, 9.116, 19.71], [4.337, 4.017, 22.308], [1.311, 9.87, 17.688], [6.788, 5.439, 16.18], [4.564, 4.048, 20.153], [0.498, 9.259, 21.817], [8.469, 2.263, 22.01], [1.75, 2.264, 23.403], [2.895, 7.514, 23.832], [0.536, 5.724, 19.656], [0.882, 7.515, 14.204], [4.693, 0.9, 15.124], [6.783, 5.653, 12.943], [1.836, 3.942, 19.971], [3.586, 4.446, 13.274], [0.754, 2.302, 15.192], [1.169, 0.086, 12.432], [0.997, 3.38, 16.362], [0.11, 9.422, 16.479], [6.923, 1.988, 13.048], [2.531, 7.324, 16.324], [4.593, 2.442, 10.4], [9.319, 5.725, 18.48], [1.006, 6.663, 15.751], [9.668, 1.568, 13.195], [0.457, 6.815, 12.676], [7.488, 1.802, 18.746], [8.32, 2.25, 14.054], [8.073, 6.381, 15.046], [1.732, 7.608, 19.593], [3.499, 6.5, 11.396], [8.622, 3.939, 18.517], [0.135, 10.145, 14.931], [4.479, 2.287, 18.232]]}, "structure_after_r2SCAN": {"cell_angstrom": [10.5, 10.5, 29.0], "elements": "O O Si O O O O O O O Si O O O Si Si O O Si Si O O Si Si O O Si O Si Si O Si Si Si Si Si O Si Si O Si O Si O O O O O Si O O O O O O Si O O O O O O O Si O O Si O O O O O O Hf Hf Hf O O O Hf O O O O O Hf O O O Hf Hf Hf O O O Hf O O O O O Hf O O O O O O O Hf O O O O Hf O Hf O O Hf Hf O O O Hf O O O O O Hf O Hf Hf Hf Hf O Hf O O O Hf O Hf O Ge O O O O O Ti Ge O O Ge O Ge O Ge O Ge O O O Ti O O", "tags": "101000101101001011110110100000111000111111111010111100001000001000010111221122212111221111121222212112122121221211111212211122222221111211122221111111111111111111111111", "positions_angstrom": [[8.608, 8.948, 10.048], [10.096, 2.97, 6.09], [1.587, 9.543, 11.188], [10.276, 7.886, 8.213], [8.275, 9.634, 7.57], [0.673, 5.413, 7.332], [8.388, 4.611, 10.441], [6.567, 9.819, 5.425], [0.34, 5.875, 9.648], [9.543, 9.602, 12.595], [7.968, 6.648, 6.439], [7.01, 5.054, 19.332], [10.433, 0.871, 7.635], [6.603, 4.826, 8.431], [6.507, 6.966, 11.932], [10.237, 1.318, 6.08], [8.767, 4.247, 14.044], [5.366, 0.674, 13.706], [6.279, 1.094, 12.406], [2.844, 5.273, 11.721], [8.426, 7.992, 5.583], [3.027, 2.168, 11.2], [8.409, 5.713, 13.497], [3.906, 7.888, 7.989], [2.701, 4.367, 10.354], [9.047, 0.356, 5.456], [1.273, 0.52, 8.466], [5.052, 3.951, 6.61], [8.095, 9.594, 5.957], [8.754, 8.41, 8.522], [5.686, 3.92, 10.704], [4.027, 8.065, 11.012], [1.842, 2.938, 10.359], [2.573, 0.771, 5.926], [4.541, 2.48, 7.06], [5.128, 10.182, 6.09], [3.127, 9.277, 11.534], [10.454, 0.319, 13.148], [8.305, 9.289, 11.614], [7.688, 7.979, 12.266], [6.822, 4.864, 10.012], [5.216, 7.916, 12.086], [4.076, 4.648, 14.583], [1.658, 2.008, 9.052], [5.044, 3.348, 14.72], [2.347, 10.496, 7.361], [9.455, 6.195, 12.383], [4.578, 6.407, 7.84], [9.936, 4.484, 9.88], [0.345, 3.444, 10.778], [6.472, 6.395, 10.438], [5.445, 1.26, 11.049], [7.896, 7.128, 8.008], [5.435, 1.147, 6.772], [3.135, 2.264, 6.264], [9.962, 4.317, 7.052], [7.286, 10.469, 11.891], [4.354, 2.448, 8.667], [2.32, 7.533, 7.75], [6.473, 6.124, 6.082], [8.878, 5.3, 6.329], [1.109, 0.936, 5.245], [4.287, 8.428, 9.459], [0.96, 6.769, 8.226], [9.624, 3.639, 8.499], [4.681, 8.892, 6.975], [5.628, 5.337, 7.233], [1.441, 5.517, 12.449], [3.78, 10.468, 5.166], [0.798, 8.123, 11.234], [4.959, 5.94, 15.001], [1.235, 9.99, 9.674], [5.693, 6.618, 21.45], [6.948, 3.116, 23.032], [3.152, 4.857, 18.067], [5.822, 3.293, 19.364], [8.416, 6.621, 21.637], [5.694, 3.117, 21.45], [5.656, 1.368, 23.407], [3.046, 8.22, 17.833], [5.654, 8.373, 23.406], [8.508, 1.751, 15.331], [0.328, 5.627, 15.471], [4.179, 9.965, 17.932], [0.401, 4.869, 23.398], [9.532, 8.369, 21.925], [9.965, 3.548, 17.58], [9.734, 8.522, 19.704], [3.412, 1.326, 15.849], [3.346, 1.418, 17.815], [7.863, 1.385, 17.122], [6.95, 10.115, 23.032], [7.435, 4.666, 16.711], [3.168, 3.12, 21.646], [5.696, 10.114, 21.448], [9.53, 4.869, 21.924], [0.402, 1.368, 23.399], [7.05, 8.286, 19.696], [8.418, 10.118, 21.638], [1.938, 3.098, 17.646], [9.555, 10.436, 17.477], [4.28, 8.372, 21.936], [10.268, 8.307, 16.457], [8.097, 8.367, 23.455], [2.842, 4.869, 23.458], [4.466, 8.288, 19.802], [5.654, 4.871, 23.407], [6.789, 7.416, 17.394], [8.095, 4.869, 23.45], [1.693, 10.118, 23.032], [9.751, 4.734, 19.832], [0.4, 8.369, 23.399], [1.723, 6.388, 17.727], [1.949, 1.329, 19.452], [5.809, 6.694, 19.299], [2.896, 4.603, 15.749], [0.606, 3.078, 19.296], [0.444, 6.613, 21.442], [7.197, 10.196, 18.099], [1.694, 6.617, 23.03], [6.949, 6.619, 23.032], [4.331, 6.578, 17.829], [4.884, 1.358, 19.665], [6.027, 1.356, 16.45], [9.531, 1.37, 21.926], [3.166, 10.121, 21.646], [2.841, 1.37, 23.461], [3.166, 6.62, 21.644], [0.44, 3.117, 21.444], [8.097, 1.368, 23.453], [4.282, 1.37, 21.937], [9.874, 1.385, 19.794], [8.408, 8.471, 18.168], [0.596, 10.299, 19.334], [5.647, 9.929, 19.339], [4.282, 4.871, 21.935], [1.622, 10.361, 17.411], [6.696, 6.217, 15.832], [4.502, 4.926, 19.79], [0.443, 10.114, 21.444], [8.414, 3.118, 21.638], [1.695, 3.118, 23.03], [2.84, 8.369, 23.459], [0.486, 6.542, 19.294], [0.808, 7.857, 13.922], [4.942, 1.652, 15.097], [6.866, 5.7, 12.898], [1.776, 4.796, 19.59], [3.729, 4.723, 12.974], [0.67, 2.846, 14.879], [1.239, 0.246, 12.2], [0.978, 3.942, 16.025], [0.327, 9.985, 16.279], [7.102, 2.409, 12.874], [2.399, 8.117, 15.972], [4.58, 2.583, 10.384], [9.254, 6.473, 18.128], [0.94, 7.221, 15.55], [9.744, 1.721, 12.84], [0.5, 6.956, 12.48], [7.556, 2.719, 18.555], [8.574, 2.558, 13.799], [8.243, 6.719, 14.769], [1.672, 8.411, 19.289], [3.322, 6.636, 11.042], [8.548, 4.672, 18.162], [0.345, 10.605, 14.709], [4.469, 3.218, 17.893]]}, "run_times": ["melt and quench of 2 cells with the learned potential PET-MAD, 64 runs (168 atoms): 2,478 to 6,967 s each on 4 vCPUs (AMD EPYC, Intel Xeon).", "r²SCAN relaxation, 127 runs (168 atoms): 91 to 1,007 s each on 16 vCPUs (AMD EPYC, Intel Xeon).", "HSE06 single point, 4 runs (168 atoms): 656 to 1,028 s each on 16 vCPUs (AMD EPYC, Intel Xeon)."]}